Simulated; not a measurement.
{"formula": "LiFeO2", "space_group": "I4_1/amd", "property": "electric field gradients and quadrupole couplings", "method": {"name": "r²SCAN+U (U = 2.5 eV on Fe)", "program": "dft", "known_error": "In our tests on 74 crystals, none a known magnet or with a U, 83 quadrupole couplings lay typically 10% from the measured ones, but small ones can be far off, and in four salts with nearly degenerate d orbitals Fe's Mössbauer splittings were mostly 1.6 to 3 times too large."}, "notes": ["The gradients are for atoms at rest. Vzz is the tensor's principal value of largest size. A coupling is the size of eQVzz/h, for the isotope's tabulated quadrupole moment Q (Stone, IAEA, INDC(NDS)-0833, 2021).", "The gradients are those of the magnetic state, whose order, uneven filling of the orbitals or slight distortion can give a site a gradient or an asymmetry that the structure's symmetry forbids. Where it makes a site's atoms differ, the largest is given. An NQR line leaves out the hyperfine field of that order, which would split it.", "The remaining notes are on the crystal's structure and ground state.", "In our tests on oxides, the gap in r²SCAN with a U missed measured ones by 0.5 eV on average, and was about as often too wide as too narrow.", "r²SCAN+U can choose the wrong magnetic order, or give one to a crystal that really has none."], "caution": "Some of these results are doubtful; see the notes after them.", "values": {"sites": {"Li": {"Vzz_1e21_V_per_m2": 0.2, "asymmetry": 0.0, "Vzz_axis": "along c", "isotope": "7Li", "quadrupole_coupling_size_MHz": 0.193, "highest_NQR_line_MHz": 0.097}, "Fe": {"Vzz_1e21_V_per_m2": -1.2, "asymmetry": 0.02}, "O": {"Vzz_1e21_V_per_m2": -4.52, "asymmetry": 0.82, "isotope": "17O", "quadrupole_coupling_size_MHz": 2.8, "highest_NQR_line_MHz": 0.762}}}, "structure": {"origin_choice": 2, "cell": {"a": 4.05, "c": 8.733}, "sites": [["Li", "4a", 0, 0.75, 0.125], ["Fe", "4b", 0, 0.25, 0.375], ["O", "8e", 0, 0.25, 0.1433]], "relaxed_in": "r²SCAN+U (U = 2.5 eV on Fe)", "starting_structure": "a calculated one from the Materials Project"}, "ground_state": {"method": "r²SCAN+U", "program": "dft", "energy_above_hull_meV_per_atom": 0, "magnetic_order": "antiferromagnetic"}, "notes_on_the_results": {"notes": ["Where the asymmetry is near 1, Vzz's sign and axis say little."]}, "run_times": {"this_property": ["r²SCAN+U single point with electric field gradients (16 atoms, 280 k-points, spin-polarised): 18 s on 16 vCPUs (AMD EPYC)."]}}